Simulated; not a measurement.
{"formula": "Ni7Sn", "space_group": "P-6m2", "property": "magnetocrystalline anisotropy and orbital moments", "method": {"name": "r²SCAN with spin–orbit coupling, in the projected form, by second variation, summed by tetrahedra, without the spins' canting", "program": "dft", "known_error": "On 20 ferromagnetic metals in our tests, given their measured structures and orders, it had the measured easy direction for 16 and the anisotropy constant within a factor of two for 10, but another order can reverse its sign. r²SCAN has no unique form for spins that can tilt. On 60 random magnets with small cells, in the DFT code but with smearing, older PAW data and coarser k-meshes, the spin–orbit part in its multicollinear form, which we trust less, differed from the projected form's by a median of 21%, and had the other sign for 6."}, "notes": ["The anisotropy field is 2K/M, the magnetic hardness is √(K/μ₀M²), and the bound on the energy product is for a coercivity as large as that field.", "The anisotropy is for 0 K, and includes the dipolar energy. We haven't tested the orbital moments against measurements.", "An element's sites are numbered as they come in the structure.", "The remaining notes are on the crystal's structure and ground state.", "r²SCAN can give a metal moments that are too large, or that the real one lacks, and can choose the wrong order."], "structure": {"cell": {"a": 5.091, "c": 4.145}, "sites": [["Ni", "1a", 0, 0, 0], ["Ni", "3j", 0.5089, 0.4911, 0], ["Ni", "3k", 0.8346, 0.1654, 0.5], ["Sn", "1d", "1/3", "2/3", 0.5]], "relaxed_in": "r²SCAN", "starting_structure": "a calculated one from the Alexandria database"}, "values": {"anisotropy_constant_MJ_per_m3": 0.54, "anisotropy_energy_meV_per_magnetic_atom": 0.045, "easy_axis": "c", "direction_is_clear_of_the_k_point_error": true, "anisotropy_field_T": 2.9, "magnetic_hardness_parameter": 1.75, "bound_on_the_energy_product_kJ_per_m3": 44, "spin_magnetisation_T": 0.47, "orbital_moments_μB": {"spins along c": {"Ni1": 0.082, "Ni2": 0.038, "Ni3": 0.039}, "spins along a": {"Ni1": 0.075, "Ni2": 0.041, "Ni3": 0.033}}}, "ground_state": {"method": "r²SCAN", "program": "dft", "energy_above_hull_meV_per_atom": 85, "magnetic_order": "ferromagnetic"}, "notes_on_the_results": {"notes": ["Spin–orbit coupling is added to the collinear state by second variation. In r²SCAN the spin moments within atomic spheres are Ni1 0.85, Ni2 0.59, Ni3 0.51 μB.", "The easy axis is c. Spins at right angles to it, along a, cost 0.045 meV per magnetic atom more, so K = 0.54 MJ/m³, to within about 0.10 from the k-points and how they are summed.", "In meV per magnetic atom, the energy along a less that along c is made of +0.0290 from spin–orbit coupling in second variation with smearing, +0.0160 from removing the smearing and +0.0000 from the dipolar fields between the atoms (without a sample's shape). Half the change in each element's spin–orbit energy is Ni +0.0314, Sn −0.0031. That splits what two elements cause together equally between them, and would add up to the first part if second order were exact. The shares leave out what removing the smearing adds, so they are at best a rough guide to which element causes the anisotropy.", "Orbital moments are means over a site's atoms, projected on orthogonalised (Löwdin) atomic orbitals, in second variation, and positive where parallel to the atom's spin.", "The dipolar part is summed over the spin density of the run without spin–orbit coupling. It leaves out each atom's field on itself, taking an atom to be all the points that lie nearest to it.", "In its projected form, r²SCAN sees the spin density only along the direction that is being tested, so a tilt of the spins away from that direction has no exchange field. Symmetry lets the spins cant when they lie along some of these directions. The projected form leaves out the energy of that canting, which can exceed the whole anisotropy, and reverse its sign.", "The finest k-mesh has 15,552 points. The directions' energies are summed on it by tetrahedra, which have no smearing but converge more slowly with the k-mesh. The density, the spin and orbital moments and the elements' shares have a Gaussian smearing of 0.1 eV. The PAW data and the cutoff, of 528 eV, are the defaults of the DFT code."]}, "run_times": {"this_property": ["r²SCAN single point (8 atoms, 576 k-points, spin-polarised): 25 s on 4 vCPUs (Intel Xeon).", "NumPy and SciPy, dipolar sum over the spin density: 3 s on 4 vCPUs (Intel Xeon).", "r²SCAN single point with force-theorem magnetic anisotropy, continued from the converged state, 2 runs (8 atoms, 576 k-points, spin-polarised): 2.8 min (4,608-point k-mesh for the non-self-consistent bands) and 6.5 min (15,552-point k-mesh for the non-self-consistent bands) on 4 vCPUs (Intel Xeon).", "Together these used 39 vCPU-minutes."]}}